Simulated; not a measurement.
{"formula": "Ca3BiP", "space_group": "Pnma", "property": "lattice thermal conductivity", "of": {"temperature_K": 600}, "method": {"name": "the phonons' Boltzmann equation with three-phonon, four-phonon and isotope scattering, and wave-like tunnelling between branches, on forces from r²SCAN+rVV10", "program": "The DFT code, phono3py 4.13 and FourPhonon 1.3, with our own scripts for the force constants", "known_error": "In our tests near 300 K, some in PBEsol, crystals that were too anharmonic for this method or had imaginary modes came out at 0.3 to 4 times the measured value."}, "notes": ["The crystal is taken as perfectly ordered, and any mixing of its elements on one kind of site, as in a solid solution, would usually lower the conductivity, and greatly if their masses differ widely.", "An element's sites are numbered in the order in which the structure lists them.", "Wavevectors q are in the reciprocal axes of the conventional cell.", "The vibrations are calculated without spin–orbit coupling, which can shift them with such heavy atoms.", "The remaining notes are on the crystal's structure and ground state.", "Without spin–orbit coupling, the gap in r²SCAN+rVV10 of a compound of Pb, Bi or Po can be far wider than the real one, as it is in PbTe and Bi₂Te₃.", "With spin–orbit coupling a gap in r²SCAN+rVV10 is usually too narrow, so it needn't be nearer the real one than the gap without."], "caution": "Some of these results are doubtful; see the notes after them.", "values": {"conductivity_W_per_m_K": null}, "structure": {"cell": {"a": 7.785, "b": 10.643, "c": 7.479}, "sites": [["Ca", "4c", 0.0385, 0.25, 0.0992], ["Ca", "8d", 0.1986, 0.0506, 0.6961], ["Bi", "4c", 0.4391, 0.25, 0.9842], ["P", "4a", 0, 0, 0]], "relaxed_in": "r²SCAN+rVV10", "starting_structure": "a calculated one from the Open Quantum Materials Database"}, "ground_state": {"method": "r²SCAN+rVV10", "program": "dft", "energy_above_hull_meV_per_atom": 0, "magnetic_order": "none"}, "notes_on_the_results": {"notes": ["The conductivity isn't settled, since at 600 K the calculated widths of its phonons are on average 8.3% of their frequencies, and we trust this perturbation theory only up to 8%. The fitted force constants give no imaginary phonon.", "The solution itself came to 0.75 W/(m K), as a mean over directions. That and the figures below may be far off, and count as no values. In our tests, crystals that were too anharmonic mostly came out at 0.4 to 0.9 times their measured conductivities, but CuI at 4 times. The force constants were fitted to the forces in 70 randomly displaced supercells, with Born charges found by perturbation theory with r²SCAN.", "By direction, the solution came to 0.69 W/(m K) along a, 0.85 along b and 0.71 along c.", "The heat capacity is 1.32 MJ/(m³ K). In displacements as large as classical thermal motion's, the cubic forces are 27% of the harmonic ones. The strongest bonds set that figure, which says little of a loosely held atom. Over all the modes, most of which carry little heat, the phonons' widths are on average 8.3% of their frequencies. Four-phonon collisions make 17% of the scattering of those that carry the heat.", "Half of the heat is carried by phonons below 128 cm⁻¹, and nine tenths below 241, in a spectrum that reaches 342. Half is carried by free paths of over 1.9 nm, in modes that hold 3.7% of the heat capacity. Half is carried by phonons that are faster than 1.9 km/s, and half by those that live longer than 0.88 ps. These medians follow whichever modes still carry the heat, so more scattering can raise them.", "By frequency, in steps of 50 cm⁻¹ from zero, the shares of the heat are 42, 4, 11, 16, 19 and 5%, with 3% above 300. By branch, counted from the lowest at each wavevector, the first 6 carry 14, 14, 13, 1, 0 and 0%, and the other 54 together 59%.", "These are the 8 modes with the largest shares of the heat on this mesh of 315 wavevectors, each with its number of equivalent wavevectors, its frequency, speed and lifetime, and their joint share: branch 3 at q = (0, 0, 1/9), ×2, 19 cm⁻¹, 3.6 km/s, 20 ps, 3.2%; branch 3 at q = (1/7, 0, 0), ×2, 24 cm⁻¹, 3.3 km/s, 11 ps, 2.0%; branch 3 at q = (1/7, 0, 1/9), ×4, 31 cm⁻¹, 3.0 km/s, 7.8 ps, 1.9%; branch 2 at q = (0, 1/5, 0), ×2, 16 cm⁻¹, 2.5 km/s, 17 ps, 1.8%; branch 3 at q = (0, 1/5, 0), ×2, 25 cm⁻¹, 3.5 km/s, 7.9 ps, 1.8%; branch 1 at q = (0, 1/5, 0), ×2, 15 cm⁻¹, 2.2 km/s, 20 ps, 1.7%; branch 1 at q = (0, 1/5, 1/9), ×4, 18 cm⁻¹, 1.9 km/s, 16 ps, 1.7%; branch 2 at q = (1/7, 0, 1/9), ×4, 19 cm⁻¹, 2.2 km/s, 12 ps, 1.5%. The modes nearest Γ also stand for the longer waves that the mesh misses, so their shares, and those of the lowest frequencies, depend on the mesh. The four-phonon rates are sampled at random, so the lifetime and share of a mode that is scattered mostly that way can be far off.", "It would be 15% higher without four-phonon scattering, 1% higher with one isotope of each element, and 1% lower by relaxation times, which treat every collision as resisting the flow. Tunnelling between modes gives 35% of it, or 0.26 W/(m K), which is left out of the shares of the heat above. Our own correction for the longest sound waves, which phono3py's mesh samples poorly, gives 7% of the conductivity. In grains of 100 nm, whose walls scatter every phonon, it is 0.70 W/(m K), or 93% as much. That includes 0.26 W/(m K) of tunnelling, which was calculated again with the walls' scattering added to the modes' widths. Of the heat in those grains, tunnelling aside, half is carried below 142 cm⁻¹ and nine tenths below 245, and the lowest three branches carry 34%. With tunnelling, the conductivity within such a grain is 0.65 W/(m K) along a, 0.80 along b and 0.66 along c. Tunnelling isn't calculated again for the mean values without four-phonon scattering and with one isotope of each element, but is held at 0.26 W/(m K).", "By the fitted force constants, the lowest optical mode at Γ is 39 cm⁻¹, with 80% of its kinetic energy on Bi and 19% on Ca (18% on Ca2); and the lowest mode of the waves that double the cell, at q = (1/2, 0, 1/2), is 26 cm⁻¹, with 76% of its kinetic energy on Bi and 22% on Ca (19% on Ca1). Under 40 cm⁻¹ the fit can be off by tens of cm⁻¹, and can hide a weak instability. A mode can be low because its atoms are heavy, so these shares needn't show which atom is held most loosely.", "At 600 K its phonons are strongly damped. Heat then also shifts their frequencies, which is left out, and can change the value by a third or more.", "A separate calculation of its harmonic spectrum, by frozen waves, found no imaginary mode at its own wavevectors."]}, "run_times": {"this_property": ["Drawing of randomly displaced supercells: 1 s on 4 vCPUs (AMD EPYC).", "r²SCAN+rVV10 single point, 74 runs: from 12 s (60 atoms, 6 k-points) to 69 s (100 atoms, 2×2×2 k-mesh) on 16 vCPUs (AMD EPYC), summing to 39 min.", "r²SCAN DFPT permittivity and Born charges with their ground state (20 atoms, 36 k-points, further k-points of its own for the field's response): 1.9 min on 16 vCPUs (AMD EPYC).", "phono3py and FourPhonon, phonon Boltzmann transport with three-phonon scattering and randomly sampled four-phonon processes, after a fit of force constants to given forces (20 atoms, 315 three-phonon q-points): 4.5 min on 16 vCPUs (AMD EPYC).", "Together these used 12 vCPU-hours."]}}